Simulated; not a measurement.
{"formula": "SrCa3Ge2", "space_group": "Pmc2_1", "property": "point defect", "of": {"defect": "Sr on Ca's site", "site": ["Ca", "2b", 0.5, 0.4262, 0.0429]}, "method": {"name": "r²SCAN supercell at one k-point, searched from several starting structures in PBEsol, corrected for its size, and set against HSE06's band edges", "program": "VASP 6.6.1, with our DFT code for the band edges and the permittivity, and pydefect 0.10.1 for the correction"}, "notes": ["An electron that might trap itself beside it wasn't sought. Only the nearest neighbours are listed, so longer bonds may be left out."], "values": {"host_band_gap_eV": 0.82, "stable_charges": [0], "transition_levels": [], "formation_energy_with_fermi_level_at_valence_band_top_eV": {"0": -0.01}, "formation_energy_with_fermi_level_in_mid_gap_eV": -0.01, "growth_for_these_energies": {"favours_the_defect": "most", "chemical_potentials_from_elements_at_0_K_eV": {"Sr": -0.01, "Ca": 0.0}, "in_equilibrium_with": ["the phases into which the crystal would decompose, in its place", "solid Ca₂Ge from the Materials Project", "solid SrCaGe from the Materials Project"]}}, "structure": {"cell": {"a": 4.894, "b": 9.051, "c": 7.909}, "sites": [["Sr", "2a", 0, 0.071, 0], ["Ca", "2a", 0, 0.33, 0.3693], ["Ca", "2b", 0.5, 0.1798, 0.6684], ["Ca", "2b", 0.5, 0.4262, 0.0429], ["Ge", "2a", 0, 0.3563, 0.7557], ["Ge", "2b", 0.5, 0.1489, 0.2795]], "relaxed_in": "r²SCAN", "starting_structure": "a calculated one from the Alexandria database"}, "ground_state": {"method": "r²SCAN", "program": "our DFT code", "energy_above_hull_meV_per_atom": 6, "magnetic_order": "none"}, "notes_on_the_results": {"notes": ["Charges from +2 to −2 were calculated, in a supercell of 48 atoms whose images lie 12.0 Å apart. There, at one mean-value k-point, away from Γ, VASP relaxed 17 defect structures with PBEsol, and then, with r²SCAN, the best at each charge that the defect held. A relaxation stops, often at its first step in the second functional, once it is predicted to gain under 4 meV more in the first or 8 meV in the second, and that gain is counted. One that runs out of steps may have up to 50 meV left. The size correction (after Kumagai and Oba) uses a static permittivity of 23 to 26 by axis. Of three sites it is on the one that is lowest at a charge of 0, by 0.29 and 0.33 eV in PBEsol. Its other charges were started only there, and on another site its levels may differ.", "Aligned by the mean electrostatic potential, HSE06's valence-band top lies 0.09 eV below r²SCAN's, and its conduction-band bottom 0.04 eV above r²SCAN's, whose gap is 0.69 eV with the supercell's settings. Unless it is said below, a deep level stays put while those edges move, so its depth changes by that edge's shift.", "The defect is neutral at every Fermi level, with no level in the gap.", "At a charge of 0, it has 5 Ge at 3.24 to 3.57 Å and 6 Ca at 3.56 to 3.75 Å, where Ca had 5 Ge at 3.13 to 3.56 Å and 6 Ca at 3.57 to 3.71 Å.", "These energies put the crystal 6 meV per atom above its competing phases of other formulas, which is within the functional's error, so it is taken as level with them, which narrows the chemical potentials' range or fixes them.", "When neutral it costs about nothing, so it mixes freely with the host.", "The remaining notes are on the crystal's structure and ground state.", "At its size, the gap in r²SCAN is typically 20 to 40% too narrow, by our tests, and can be under half the real one."], "on_the_method": {"known_error": "This sort of defect wasn't checked systematically, but donors' levels deeper than 0.1 eV were 0.4 eV from measured ones on average, and anion vacancies' 0.6 eV; formation energies were 0.5 eV off for Schottky and Frenkel pairs, nearly all in halides, and a like calculation of neutral oxygen vacancies was 0.8 eV off."}}, "run_times": {"this_property": ["Our DFT code, r²SCAN single point (12 atoms, 45 k-points): 31 s on 4 vCPUs (Intel Xeon).", "Our DFT code, HSE06 single point with band energies (12 atoms, 54 k-points, bands at 2 k-points): 3.1 min on 16 vCPUs (AMD EPYC).", "Our DFT code, r²SCAN single point with band energies (12 atoms, 72 k-points, bands at 4 k-points): 28 s on 4 vCPUs (Intel Xeon).", "Our DFT code, r²SCAN DFPT Γ-point phonons, permittivity and Born charges with their ground state (12 atoms, 108 k-points, further k-points of its own for the field's response): 2.1 min on 16 vCPUs (AMD EPYC).", "pydefect, finite-size charge corrections, 12 runs: 2 to 3 s each on 4 vCPUs (AMD EPYC), summing to 25 s.", "Its runs, timed or not, include those on the perfect crystal, and any on an element, but not those behind its hull of competing phases."]}}